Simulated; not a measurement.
{"formula": "C6H6CdINO3", "space_group": "P-1", "property": "Seebeck coefficient against doping and temperature", "of": {"carriers": "electrons"}, "method": {"name": "Boltzmann equation at a constant relaxation time, on HSE06's bands with spin–orbit coupling, as our own script fitted them to its levels and r²SCAN's", "program": "The DFT code and BoltzTraP2 26.3.1", "known_error": "In our only tests with gaps over 1 eV in r²SCAN, on three oxides and TiCoSb, whose gaps reach 2.2 eV, it fell short of all 14 measured coefficients, typically by a third. Our checks add no k-points between the lines that a note describes, so a value can occasionally be off by several times what they show, above all where many bands cross near an edge, as in a supercell."}, "notes": ["Each mass is that of one parabolic band with as many electrons and the same conductivity or Seebeck coefficient.", "While one sign of carrier conducts, the coefficient depends on how the relaxation time changes with energy, and not on its length. The second set of values has scattering in proportion to the density of states, which in doped crystals missed measurements by more, nearly always falling short, and sometimes had the wrong sign.", "The highest power factor is sought among the dopings of 10¹⁷ to 10²¹ per cm³ that give the coefficient the carriers' own sign, and leave the Fermi level within 0.5 eV of the gap.", "Doping only moves the Fermi level in the static crystal's bands, which is crude at 10²¹ per cm³. Phonon drag and polarons are left out, and whether the crystal can be so doped or so heated isn't calculated.", "The remaining notes are on the crystal's structure and ground state.", "The gap in r²SCAN+rVV10 is typically 20 to 30% too narrow, by our tests.", "With spin–orbit coupling a gap in r²SCAN+rVV10 is usually too narrow, so it needn't be nearer the real one than the gap without."], "caution": "Some of these results are doubtful; see the notes after them.", "values": {"net_doping_per_cm3": [1e+18, 1e+19, 1e+20, 1e+21], "seebeck_coefficient_microvolt_per_K": {"300 K": [-683, -485, -287, -90], "600 K": [-727, -528, -329, -126], "900 K": [-750, -552, -353, -151]}, "seebeck_coefficient_with_scattering_by_density_of_states_microvolt_per_K": {"300 K": [-662, -463, -265, -69], "600 K": [-713, -514, -316, -116], "900 K": [-743, -544, -346, -146]}, "seebeck_coefficient_by_axis_microvolt_per_K": {"best conducting": {"300 K": [-693, -495, -297, -103], "600 K": [-739, -541, -342, -140], "900 K": [-763, -565, -366, -164]}, "second": {"300 K": [-666, -468, -269, -63], "600 K": [-702, -503, -304, -93], "900 K": [-722, -523, -324, -116]}, "third": {"300 K": [-754, -555, -356, -134], "600 K": [-752, -554, -354, -137], "900 K": [-764, -566, -366, -159]}}, "conductivity_over_relaxation_time_1e18_per_ohm_m_s": {"300 K": [0.0044, 0.044, 0.43, 3.5], "600 K": [0.0029, 0.029, 0.29, 2.4], "900 K": [0.0021, 0.021, 0.21, 1.8]}, "conductivity_over_relaxation_time_by_axis_1e18_per_ohm_m_s": {"best conducting": {"300 K": [0.0075, 0.075, 0.74, 6.4], "600 K": [0.0055, 0.055, 0.54, 4.7], "900 K": [0.0043, 0.043, 0.42, 3.7]}, "second": {"300 K": [0.0055, 0.054, 0.53, 3.7], "600 K": [0.0031, 0.031, 0.3, 2.2], "900 K": [0.002, 0.02, 0.19, 1.5]}, "third": {"300 K": [0.00025, 0.0025, 0.026, 0.32], "600 K": [0.00024, 0.0024, 0.024, 0.23], "900 K": [0.00019, 0.0019, 0.019, 0.17]}}, "fermi_level_above_the_conduction_band_bottom_eV": {"300 K": [-0.16, -0.1, -0.04, 0.05], "600 K": [-0.36, -0.24, -0.12, 0.02], "900 K": [-0.58, -0.4, -0.22, -0.02]}, "conductivity_mass_in_electron_masses": {"300 K": [6.4, 6.4, 6.5, 8.1], "600 K": [9.6, 9.6, 9.8, 12], "900 K": [13, 13, 13, 16]}, "seebeck_mass_in_electron_masses": {"300 K": [4.4, 4.3, 4.2, 3.2], "600 K": [3.0, 3.0, 3.0, 2.4], "900 K": [2.4, 2.4, 2.4, 2.0]}, "highest_power_factor_over_relaxation_time_1e10_W_per_m_K2_s": {"300 K": 4.6, "600 K": 4.7, "900 K": 4.5}, "doping_at_that_power_factor_per_cm3": {"300 K": 3e+20, "600 K": 4e+20, "900 K": 6e+20}, "seebeck_coefficient_at_that_power_factor_microvolt_per_K": {"300 K": -188, "600 K": -198, "900 K": -199}, "gap_of_these_bands_eV": 4.12}, "structure": {"cell": {"a": 7.363, "b": 7.991, "c": 8.86, "alpha": 104.05, "beta": 93.16, "gamma": 114.25}, "sites": [["N", "2i", 0.2124, 0.3476, 0.1998], ["H", "2i", 0.1553, 0.2045, 0.3699], ["H", "2i", 0.2699, 0.4706, 0.0179], ["H", "2i", 0.2897, 0.9255, 0.9436], ["H", "2i", 0.3254, 0.2036, 0.8434], ["H", "2i", 0.3631, 0.1194, 0.5264], ["H", "2i", 0.3854, 0.322, 0.6205], ["Cd", "2i", 0.2009, 0.614, 0.361], ["C", "2i", 0.1949, 0.2001, 0.2532], ["C", "2i", 0.2116, 0.8888, 0.2318], ["C", "2i", 0.2234, 0.0462, 0.1651], ["C", "2i", 0.2583, 0.3476, 0.0554], ["C", "2i", 0.2687, 0.0454, 0.0145], ["C", "2i", 0.2873, 0.1987, 0.9592], ["O", "2i", 0.1959, 0.735, 0.1412], ["O", "2i", 0.2191, 0.9169, 0.3809], ["O", "2i", 0.4451, 0.2332, 0.6173], ["I", "2i", 0.245, 0.5766, 0.6741]], "relaxed_in": "r²SCAN+rVV10", "starting_structure": "a measured one from the Crystallography Open Database"}, "ground_state": {"method": "r²SCAN+rVV10", "program": "dft", "energy_above_hull_meV_per_atom": 163, "magnetic_order": "none"}, "notes_on_the_results": {"notes": ["The electrons are so heavy that they may hop rather than move in bands, which the calculation assumes.", "The bands are r²SCAN's, corrected by a fit to HSE06's own levels at 36 k-points. Near the edges the fit misses a point that is left out of it by about 3 meV, on average.", "The bands have a gap of 4.12 eV, against a gap of 3.33 eV in r²SCAN with spin–orbit coupling.", "Within 0.3 eV of their bottom, the conduction bands have minima at the zone-boundary point k = (0, 0, 0.5) (one valley) and at the zone-boundary point k = (0, 0.5, 0) (one valley, 0.20 eV higher). Here k is in the reciprocal axes of the conventional cell. Valleys with a barrier of under 15 meV between them count as one. Where two bands cross, the interpolation can make the crossing look like a valley.", "The sums count the calculated bands' states within 1.2 eV of the band edges, with BoltzTraP2's limit on the Fermi function's argument (fd._FD_XMAX) set to 60. For the second set, our script finds the mean squared velocity at each energy in bins of 0.005 meV, on up to eight randomly shifted k-meshes.", "BoltzTraP2 interpolated the bands from 388 k-points that symmetry leaves distinct, and misses further points near the edges by about 1 meV. The crystal's lattice planes lie up to 8.5 Å apart, so each k-point near a band edge was put on a line of 16 across the zone, at right angles to those planes. As a check, the sums were repeated with lines of half as many, and with a Fourier series that is smoother from one line to the next, each time with other random shifts. That changes the given tables of Seebeck coefficients and conductivities by 1% or less, with a coefficient's size taken as at least 86 μV/K and at most 500.", "The values without an axis are for grains of all orientations side by side. In so low a symmetry the axes are the conductivity's principal ones, which are found anew at each doping and temperature. It can conduct under 5% as well along the third as it does at best, so the coefficient there is of little use."]}, "run_times": {"this_property": ["r²SCAN single point, 2 runs (36 atoms): 9 s (3×3×3 k-mesh) and 12 s (96 k-points) on 16 vCPUs (AMD EPYC).", "r²SCAN single point with band energies, 2 runs (36 atoms, 3×3×3 k-mesh): 14 s (bands at 51 k-points) and 23 s (bands at 106 k-points) on 16 vCPUs (AMD EPYC).", "r²SCAN+SOC single point with band energies, 4 runs (36 atoms, 3×3×3 k-mesh): from 24 s (bands at 6 k-points) to 69 s (bands at 50 k-points) on 16 vCPUs (Intel Xeon), summing to 3.2 min.", "Gaussian-process model of a hybrid's correction to the bands, 3 runs: 1 to 2 s each on 4 vCPUs, summing to 5 s.", "HSE06+SOC single point with band energies, 3 runs (36 atoms, 8 k-points, light settings): from 92 s (bands at 12 k-points) to 2.3 min (bands at 9 k-points) on 32 vCPUs (Intel Xeon), summing to 5.8 min.", "r²SCAN+SOC single point with band energies, 4 runs (36 atoms, 3×3×3 k-mesh, bands at 86 k-points): 1.9 to 3.5 min each on 16 vCPUs (Intel Xeon), summing to 12 min.", "BoltzTraP2, band interpolation and Boltzmann transport, 3 runs (36 atoms, 12 bands): from 11 s (196 irreducible k-points) to 15 s (388 irreducible k-points) on 4 vCPUs (AMD EPYC), summing to 40 s.", "BoltzTraP2, band interpolation and search for valleys (36 atoms, 12 bands, 50 irreducible k-points): 2 s on 4 vCPUs (AMD EPYC).", "Together these used 7.4 vCPU-hours."]}}